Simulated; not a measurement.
{"fragment": "CH3CH2OH", "formula": "C2H6O", "covered_by": "Me-amd*, 4 in the cell, or 2.5 a nm²", "abbreviations": {"Me-amd": "N,N'-dimethylacetamidinate, C4H9N2"}, "face": "Rh(111)", "about": "Part of a network of reactions for the thermal atomic layer deposition of Rh on itself. The slab was cut from the crystal at rev-vdW-DF2's lattice (a = 3.811 Å), and is 6.6 Å thick, with its lowest 50% of atoms held. In rev-vdW-DF2's tests of this slab with Cl, CO and an adatom, a finer k-mesh than the energies' moved an energy of adsorption by up to 0.01 eV (0.6%), a wider cell (where the site was the same) by 0.04 eV (2.1%), and more held layers by 0.06 eV (3.0%), where the percentages are of those energies' mean size. The clean slab has no moment in rev-vdW-DF2, but r²SCAN+rVV10 has a magnetic state that is 3 meV an atom lower, which isn't used.", "method": "Plane-wave PAW DFT in our DFT code. rev-vdW-DF2 made the structures and vibrations, from starts that learned potentials proposed, and r²SCAN+rVV10, optB88-vdW and RPBE are single points on those structures. optB88-vdW is close kin to rev-vdW-DF2, so their agreement shows little. RPBE has no dispersion, so it binds large fragments too weakly, to the slab and to each other. A star marks what is adsorbed. Energies are electronic, with no zero-point energy unless they say so. PET-MAD ran with D3 dispersion. The slab is Rh100, with its lowest 50 atoms held, in a cell of 1.57 nm² by 25 Å, with a dipole correction. Its k-mesh is 2×2 shifted for structures and 3×3 for energies, which are extrapolated from a Gaussian smearing of 0.2 eV. Each energy had a search for lower electronic states. rev-vdW-DF2's also tested for a magnet, and the other methods have spin only where it found one. In a bond or a structure the slab's atoms are marked (s) and the layer's (l), and z is from the slab's highest atom under the layer alone. Atoms count as bonded within 1.22 times the sum of their covalent radii plus 0.1 Å, and hollows of different stacking aren't told apart. Wavenumbers are with the slab held still, so by the reduced mass the stretch of a bond to one of its atoms is too low, by up to about half where that atom is much the lighter. The layer is held still too, so the stretch of a heavy atom's bond to one of its light atoms can be several times too low. The layer's copies are spectators, and whatever the equation names is added to them. Every structure has that same count, which stay whole on the slab but are arranged anew, and its energy is taken against the layer alone, as its own search arranged it, which needn't be the lowest way. What is added can squeeze the spectators into the rest of a small cell, which can cost more than on a wide face at this coverage. Only a metal atom that is added, bare or in a complex, may bond to spectators, and not if one of its ligands is their like. Any other bond to one counts as another species, and so as another step. Whether such a layer would form, or last at a process's temperature, isn't tested here.", "the_layer_alone_in_rev-vdW-DF2": {"copies_by_their_bonds": {"N to 1 Rh (×2)": 4}}, "known_errors": ["Against 9 binding energies of H, O and small molecules on Ru, Rh and Ir, derived from measurements, the mean absolute error was 0.33 eV (29% of the mean size) in rev-vdW-DF2, 0.49 (43%) in r²SCAN+rVV10, 0.33 (29%) in optB88-vdW and 0.29 (25%) in RPBE. In rev-vdW-DF2, all of them were too strong. RPBE's error is mostly that of NH₃ and two alkanes, which it binds too weakly or not at all. In rev-vdW-DF2, 7 differences between them of over 0.2 eV (0.61 on average) were 25% off, and 100% had the right sign. So rev-vdW-DF2 missed our pass mark (0.2 eV and 25%, with differences under 50% off and 85% right in sign). Trends between faces are barely tested. No measured case had a halogen, a precursor or a large ligand, or was on Mo or a compound.", "That check is of clean faces. Among spectators only two values were checked, water's binding among O on Ru and CO's barrier to burning among O on Rh (with 0.44 of a layer, against the measured 0.5), and the mean absolute error was 0.18 eV (20% of the mean size) in rev-vdW-DF2, 0.33 (37%) in r²SCAN+rVV10, 0.18 (21%) in optB88-vdW and 0.27 (30%) in RPBE. These are too few for a pass.", "A lower arrangement may exist. A fragment that is no step's reactant has seldom had such a start.", "Of 161 random states and tops on covered faces, a search twice as long from another seed found one lower by over 0.1 eV for 29 (18%), by 1.12 eV at most, and only a higher one for 25. It found one for 1 of the 2 that had none.", "In 14 random cases with no spin in the narrower cells, VASP's r²SCAN+rVV10 gave the saddles' heights over their two ends within 0.008 eV of this program's on average (1.0% of their mean size), and 0.04 eV at worst."], "search": "The learned potential PET-MAD relaxed 73 starts, and then 32 changes to the lowest. Some were set aside, as it bonded to a spectator (1 start). Another learned potential relaxed the lowest again. DFT relaxed 4 of the proposed structures.", "reaction": "CH3CH2OH(g) → CH3CH2OH*", "its_energy_eV": {"covered": {"rev-vdW-DF2": -0.82, "r²SCAN+rVV10": -0.94, "optB88-vdW": -0.96, "RPBE": 0.32, "range": "1.28 eV, 168% of their mean size (0.14 eV without RPBE)", "signs": "differ, but only by RPBE's"}, "clean": {"rev-vdW-DF2": -0.75, "r²SCAN+rVV10": -0.95, "optB88-vdW": -0.81, "RPBE": 0.05}}, "rise_from_the_clean_face_eV": {"rev-vdW-DF2": -0.07, "r²SCAN+rVV10": 0.01, "optB88-vdW": -0.15, "RPBE": 0.27, "range": "0.42 eV, 336% of their mean size (0.16 eV without RPBE)", "signs": "differ, but only by RPBE's"}, "in_rev-vdW-DF2": {"bonded": "no bond to the slab", "bonded_on_the_clean_face": "O to 1 Rh", "bonds_to_the_slab_Å": "none, and the nearest contact is 2.52 Å", "own_bonds_Å": {"C1–H2": 1.1, "C1–H3": 1.1, "C1–H4": 1.1, "C1–C5": 1.52, "C5–H6": 1.1, "C5–H7": 1.11, "C5–O8": 1.43, "O8–H9": 0.99}, "bader_charge_e": -0.09, "bader_charges_e": {"C1": 0.01, "H2": 0.01, "H3": -0.03, "H4": -0.01, "C5": 0.5, "H6": -0.02, "H7": 0.01, "O8": -1.08, "H9": 0.51}, "work_function_eV": {"the_layer_alone": 3.09, "with_it": 3.27}, "wavenumbers_cm-1": "69 77 82 96 109 147 277 399 421 770 869 1033 1064 1080 1241 1333 1340 1348 1413 1415 1434 2830 2893 2920 2967 2990 3265", "to_the_nearest_spectators_Å": ["H4–H(l) 2.31", "O8–H(l) 2.35", "O8–H(l) 2.46"], "structure_Å": "C1 0.00 0.00 3.51; H2 -0.50 0.40 2.61; H3 -0.68 0.12 4.37; H4 0.91 0.60 3.69; C5 0.38 -1.46 3.31; H6 0.92 -1.84 4.19; H7 1.06 -1.54 2.43; O8 -0.76 -2.31 3.14; H9 -0.93 -2.37 2.16; H(l) 2.24 2.49 3.66; H(l) -1.40 -4.57 3.21; H(l) -2.77 -0.89 3.25"}, "notes": ["Some of the clean face's values are from a cell of another width.", "CH3CH2OH* is bound differently on the clean face (O to 1 Rh), so the two faces' values are of unlike states."], "run_times": ["a search for a fragment's layers with the learned potential PET-MAD (220 atoms): 6,507 s on 16 vCPUs (AMD EPYC).", "anneals by molecular dynamics, and relaxations with a learned potential, and not DFT (160 atoms): 91 s on one shared H100.", "relaxations with a learned potential, and not DFT, 2 runs (160 to 169 atoms): 2 s each on one shared H100.", "rev-vdW-DF2 relaxation of a slab in our DFT code, 8 runs (160 to 169 atoms): 239 to 665 s each on 16 vCPUs (AMD EPYC, Intel Xeon).", "rev-vdW-DF2 single point on a slab in our DFT code, with a search for lower electronic states, 3 runs (160 to 169 atoms): 145 to 2,035 s each on 16 vCPUs (AMD EPYC, Intel Xeon).", "a search for a fragment's poses with the learned potential PET-MAD (109 atoms): 846 s on 16 vCPUs (AMD EPYC).", "a search for a fragment's poses among spectators with the learned potential PET-MAD (169 atoms): 914 s on 16 vCPUs (Intel Xeon).", "r²SCAN+rVV10 single point on a slab in our DFT code, with a search for lower electronic states, 2 runs (160 to 169 atoms): 426 to 603 s each on 16 vCPUs (AMD EPYC, Intel Xeon).", "optB88-vdW single point on a slab in our DFT code, with a search for lower electronic states, 2 runs (160 to 169 atoms): 123 to 177 s each on 16 vCPUs (AMD EPYC, Intel Xeon).", "RPBE single point on a slab in our DFT code, with a search for lower electronic states, 2 runs (160 to 169 atoms): 96 to 175 s each on 16 vCPUs (AMD EPYC).", "rev-vdW-DF2 force constants of an adsorbate by finite differences in our DFT code, 2 runs (169 atoms): 883 to 2,540 s each on 16 vCPUs (AMD EPYC, Intel Xeon)."]}